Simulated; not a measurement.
{"formula": "MnCoNiSn", "space_group": "F-43m", "property": "Mössbauer parameters", "of": {"nucleus": "119Sn"}, "method": {"name": "r²SCAN", "program": "dft", "known_error": "In our tests its isomer shifts missed 27 measured ones by 0.12 mm/s on average, and its splittings were typically a quarter off, and too large for tin(II)."}, "notes": ["The parameters are for atoms at rest. Velocities are for the γ ray of 23.87 keV.", "The hyperfine field rests on the calculated magnetic order, leaves out its orbital and dipolar parts, and isn't given as a value. At Sb in Pd₂MnSb it was 15% too large (Phys. Rev. C 13, OSTI 7362589).", "The isomer shift is against CaSnO₃ or SnO₂, from the density at the nucleus by a straight line that is fitted to the measured shifts of 27 sites. How well it ranks similar crystals hasn't been tested.", "The values leave out spin–orbit coupling.", "The remaining notes are on the crystal's structure and ground state.", "r²SCAN can give a metal moments that are too large, or that the real one lacks, and can choose the wrong order."], "structure": {"cell": {"a": 6.037}, "sites": [["Mn", "4a", 0, 0, 0], ["Co", "4c", 0.25, 0.25, 0.25], ["Ni", "4d", 0.75, 0.75, 0.75], ["Sn", "4b", 0.5, 0.5, 0.5]], "relaxed_in": "r²SCAN", "starting_structure": "a calculated one from the Materials Project"}, "values": {"sites": {"Sn": {"isomer_shift_mm_per_s": 1.25, "quadrupole_splitting_mm_per_s": 0, "contact_hyperfine_field_T": null}}}, "ground_state": {"method": "r²SCAN", "program": "dft", "energy_above_hull_meV_per_atom": 0, "magnetic_order": "ferromagnetic"}, "notes_on_the_results": {"notes": ["At Sn the calculation gives a contact hyperfine field of +41.6 T, counted as positive along the crystal's net spin moment.", "By Löwdin's projections, Sn's valence shell holds 1.43 s and 3.47 p electrons. These counts move charge from anions to cations, so they compare only between sites with like neighbours, and to about 0.03 electron. In a few test crystals an s electron was worth about +3.6 mm/s of shift, and a p electron −0.4."]}, "run_times": {"this_property": ["r²SCAN single point with electric field gradients (4 atoms, 26×26×26 k-mesh, spin-polarised): 63 s on 16 vCPUs (AMD EPYC).", "r²SCAN single point with electric field gradients (4 atoms, 19×19×19 k-mesh, spin-polarised): 1.7 min on 4 vCPUs (AMD EPYC).", "r²SCAN single point (4 atoms, 16×16×16 k-mesh, spin-polarised): 80 s on 4 vCPUs (AMD EPYC).", "Together these used 29 vCPU-minutes."]}}